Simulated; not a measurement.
{"formula": "Mg2Cu6Sb5", "space_group": "I4/mmm", "property": "relaxed structure and formation energy", "method": {"name": "r²SCAN", "program": "dft", "known_error": "On compounds other than oxides and halides in our tests, it missed measured formation enthalpies by 0.06 eV per atom and volumes by 1.6% on average. Its competing phases and elements may have used any of our builds. Put on one zero, their energies agreed within 0.13 meV per atom in nine of ten, but about one magnetic run in fifty ended in another state."}, "notes": ["The values with spin–orbit coupling rest on a further run, with no atom moved. All the others leave it out.", "The hull is built from a list of measured and predicted phases of these elements, in the same method. Most of those were relaxed by a learned potential and then loosely by DFT, which in a few left the potential's cell as it was.", "In our tests the cohesive energies of 22 transition metals missed by 0.4 eV per atom on average, and a compound carries its elements' errors in proportion.", "The states at the Fermi level are averaged over about 0.1 eV.", "A label such as Cu1 counts that element's sites, in the structure's order.", "The formation energy is relative to hcp Mg, fcc Cu and rhombohedral Sb.", "Our list of phases has no other structure of this formula, so none was compared."], "caution": "Some of these results are doubtful; see the notes after them.", "values": {"formation_energy_eV_per_atom": 0.095, "energy_above_hull_meV_per_atom": 250, "cohesive_energy_eV_per_atom": 2.94, "band_gap_eV": 0.0, "states_at_fermi_level_per_eV_per_atom": 0.42, "unenhanced_sommerfeld_coefficient_mJ_per_K2_per_mol_of_atoms": 0.98, "density_g_per_cm3": 6.19, "volume_Å3_per_atom": 21.44, "magnetic_order": "none", "formation_energy_with_spin_orbit_eV_per_atom": 0.096, "band_gap_with_spin_orbit_eV": 0.0, "states_at_fermi_level_with_spin_orbit_per_eV_per_atom": 0.42, "dimensions_of_bonding": 3, "is_polar": false, "nearest_neighbours_Å": {"Cu–Sb": 2.57, "Mg–Cu": 2.79}, "neighbours": {"Mg": "4 Cu at 2.79 Å and 4 Sb at 3.01 Å [1 more Sb at 3.34 Å]", "Cu1": "4 Sb at 2.57 Å and 4 Cu at 3.01 Å", "Cu2": "4 Sb (2 at 2.62 and 2 at 2.71 Å), 2 Mg at 2.79 Å and 5 Cu (4 at 3.01 and 1 at 3.07 Å)", "Sb1": "8 Cu at 2.62 Å [cube]", "Sb2": "4 Cu at 2.57 Å and 1 Sb at 3.04 Å", "Sb3": "4 Cu at 2.71 Å, 4 Mg at 3.01 Å and 1 Sb at 3.04 Å"}, "lowest_mixture_of_other_formulas": [{"formula": "MgCuSb", "space_group": "F-43m", "share_of_atoms": 0.462, "formation_energy_eV_per_atom": -0.337, "structure_is_from": "the Materials Project"}, {"formula": "Cu", "share_of_atoms": 0.308}, {"formula": "Sb", "share_of_atoms": 0.231}], "energy_above_that_mixture_meV_per_atom": 250}, "structure": {"cell": {"a": 4.254, "c": 30.809}, "sites": [["Mg", "4e", 0, 0, 0.1085], ["Cu", "4d", 0, 0.5, 0.25], ["Cu", "8g", 0, 0.5, 0.0499], ["Sb", "2a", 0, 0, 0], ["Sb", "4e", 0, 0, 0.2966], ["Sb", "4e", 0, 0, 0.3955]], "relaxed_in": "r²SCAN", "before_relaxation": {"source": "a guess, made by putting other elements into a structure that a learned potential had relaxed, and scaling its cell", "space_group": "I4/mmm", "cell": {"a": 4.337, "c": 27.097}, "sites": [["Mg", "4e", 0, 0, 0.1486], ["Cu", "4d", 0, 0.5, 0.25], ["Cu", "8g", 0, 0.5, 0.0508], ["Sb", "2a", 0, 0, 0], ["Sb", "4e", 0, 0, 0.2996], ["Sb", "4e", 0, 0, 0.4005]]}}, "notes_on_the_results": {"notes": ["DFT reaches this structure both by itself and after a learned potential has taken the relaxation's first steps. No distortion of lower symmetry was looked for, except any that an order of spins or orbitals brings, so the crystal may be unstable against one.", "The crystal's relaxation moved far from the starting structure.", "No lower state came from starting with parallel spins."]}, "run_times": {"relaxation_and_ground_state": ["The learned potential PET-MAD, first guess at the structure, which DFT may not use (13 atoms): 15 s on 4 vCPUs (AMD EPYC).", "r²SCAN single point, 6 runs (13 atoms): from 15 s (128 k-points, light settings) to 34 s (324 k-points) on 4 vCPUs (Intel Xeon), summing to 2.5 min.", "r²SCAN relaxation, 2 runs (13 atoms, 243 k-points): 14 s (6 steps) and 27 s (9 steps) on 16 vCPUs (Intel Xeon).", "r²SCAN relaxation, 2 runs (13 atoms): 21 s (49 k-points, 6 steps) and 34 s (72 k-points, 10 steps) on 4 vCPUs (Intel Xeon).", "r²SCAN single point with band energies (13 atoms, 243 k-points, bands at 106 k-points): 17 s on 16 vCPUs (Intel Xeon).", "r²SCAN single point with density of states (13 atoms, 81 k-points, 648-point k-mesh for the density of states): 12 s on 16 vCPUs (Intel Xeon).", "r²SCAN+SOC single point with density of states (13 atoms, 81 k-points, 648-point k-mesh for the density of states): 42 s on 16 vCPUs (Intel Xeon).", "Together these used 45 vCPU-minutes."]}}